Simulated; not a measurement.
{"formula": "CoNi14Ga", "space_group": "Amm2", "property": "Bader charges", "method": {"name": "r²SCAN, with Bader's analysis of the density", "program": "our DFT code", "known_error": "In our tests on over 100 crystals, our DFT code's and VASP's mean charges of an element differed by 0.01 e in the median, and by about 0.3 e at most, in perchlorates, where our DFT code's match a calculation with all the electrons."}, "notes": ["Sites are numbered by element in the order of the structure's list, and are given only where an element's atoms differ by 0.05 e or more.", "A Bader charge is not an oxidation state: in a salt it's usually smaller, and in an alloy it also counts how the atoms share the space.", "Our own script averages the atoms' charges, and gives any maximum of the density on a bond between two like atoms of a non-metal or metalloid to those atoms.", "Electrons between the atoms, as in an electride, count as an atom's unless the density has a maximum there.", "The remaining notes are on the crystal's structure and ground state.", "r²SCAN puts the magnetic metals Cr, Fe and Co too low in energy beside many of their compounds, so one that has been made can seem unstable, most of all where that element is among its competing phases.", "r²SCAN can give a metal moments that are too large, or that the real one lacks, and can choose the wrong order."], "values": {"mean_charges_e": {"Co": 0.12, "Ni": -0.04, "Ga": 0.41}, "charges_of_unlike_sites_e": {"Ni1": 0.01, "Ni2": -0.02, "Ni3": -0.01, "Ni4": -0.02, "Ni5": -0.12, "Ni6": -0.02, "Ni7": -0.05}, "mean_basin_volumes_Å3": {"Co": 10.5, "Ni": 10.7, "Ga": 10.7}}, "structure": {"cell": {"a": 8.086, "b": 4.94, "c": 8.555}, "sites": [["Co", "2a", 0, 0, 0], ["Ni", "2b", 0.5, 0, 0.1692], ["Ni", "2b", 0.5, 0, 0.6699], ["Ni", "4c", 0.2501, 0, 0.837], ["Ni", "4c", 0.2518, 0, 0.3362], ["Ni", "4d", 0, 0.249, 0.7515], ["Ni", "4e", 0.5, 0.2501, 0.4188], ["Ni", "8f", 0.2506, 0.2485, 0.0865], ["Ga", "2a", 0, 0, 0.5014]], "relaxed_in": "r²SCAN", "starting_structure": "a calculated one from the Alexandria database"}, "ground_state": {"method": "r²SCAN", "program": "our DFT code", "energy_above_hull_meV_per_atom": 42, "magnetic_order": "ferromagnetic"}, "run_times": {"this_property": ["Our DFT code, r²SCAN single point with Bader charges (16 atoms, 1,372 k-points, spin-polarised): 14 min on 16 vCPUs (Intel Xeon)."]}}